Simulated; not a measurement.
{"formula": "LiCoPaO4", "space_group": "Imma", "property": "magnetic ordering temperature, exchange couplings and magnons", "method": {"name": "r²SCAN+U (U = 2.3 eV on Co) fit to collinear orders' energies, with a classical Monte Carlo", "program": "The DFT code and UppASD 6.0.2", "known_error": "On oxides and fluorides with a U it was mostly too low, and came within a quarter of the measured ordering temperature for 7 of 9 in our first test but only 1 of 11 in a second, where it gave 0.1 to 2 times the measured one, and it was far too high for a ferromagnetic iodide."}, "notes": ["These values belong to the calculated collinear order, which may well not be the real one, and another order would have others.", "The couplings are from the energies of collinear orders, with the relaxed crystal held. 14 runs were made, in cells of up to 28 atoms. The k-meshes have 24 to 48 points.", "The model leaves out anisotropy, which can hold a collinear order against a small gain.", "The Curie–Weiss temperature is much rougher than an ordering temperature, and can have the wrong sign where couplings compete.", "A coupling's neighbours are the number of such pairs that an atom of its first site has, on average.", "With the same couplings, quantum spins S would have mean-field and Curie–Weiss temperatures (S + 1)/S times as large as these classical ones.", "With a U the couplings and magnons may still be too strong. Classical spins order too low, which can hide that in the temperature.", "The values leave out spin–orbit coupling.", "The remaining notes are on the crystal's structure and ground state.", "Few compounds of Pa have been made, so a missing competing phase is likelier than usual.", "In our tests on oxides, the gap in r²SCAN with a U missed measured ones by 0.5 eV on average, and was about as often too wide as too narrow.", "With spin–orbit coupling a gap in r²SCAN+U is usually too narrow, so it needn't be nearer the real one than the gap without.", "r²SCAN+U can choose the wrong magnetic order, or give one to a crystal that really has none."], "caution": "Some of these results are doubtful; see the notes after them.", "values": {"neel_temperature_K": null, "mean_field_temperature_K": null, "curie_weiss_temperature_K": -15, "model_keeps_the_order": false, "magnon_bandwidth_meV": null, "mean_spins_with_what_they_induce_μB": {"Co": 3.0}, "chief_couplings": [{"pair": "Co–Co", "distance_Å": 3.01, "neighbours": 2, "spins": "opposed", "J_meV": -0.49}, {"pair": "Co–Co", "distance_Å": 5.55, "neighbours": 4, "spins": "parallel", "J_meV": 0.01}, {"pair": "Co–Co", "distance_Å": 6.02, "neighbours": 2, "spins": "parallel", "J_meV": -0.51}, {"pair": "Co–Co", "distance_Å": 6.31, "neighbours": 4, "spins": "opposed", "J_meV": -0.41}, {"pair": "Co–Co", "distance_Å": 6.31, "neighbours": 4, "spins": "opposed", "J_meV": -0.05}]}, "structure": {"cell": {"a": 6.016, "b": 7.115, "c": 8.508}, "sites": [["Li", "4e", 0, 0.25, 0.6228], ["Co", "4c", 0.25, 0.25, 0.25], ["Pa", "4a", 0, 0, 0], ["O", "8h", 0, 0.0398, 0.2445], ["O", "8i", 0.2246, 0.25, 0.9945]], "relaxed_in": "r²SCAN+U (U = 2.3 eV on Co)", "starting_structure": "a calculated one from the Alexandria database"}, "ground_state": {"method": "r²SCAN+U", "program": "dft", "energy_above_hull_meV_per_atom": 115, "magnetic_order": "antiferromagnetic"}, "notes_on_the_results": {"notes": ["They are fitted to E = −Σ J e·e over pairs of unit vectors, so a positive J favours parallel spins. There are 6 couplings, out to 7.1 Å, which take in those of longer bonds. Of the couplings, 1 is too small to tell from none, and taken as none. The fit misses the energies by 0.02 meV per spin, where those energies span 2.8 meV per spin.", "All of one atom's couplings add up to: Co +1.86 meV. In such a sum each counts as positive where it favours this order. In the model, parallel spins lie 2.8 meV per spin above this order, with the structure held.", "Cooled in UppASD, the model ends in another collinear order, 0.30 meV per spin below this order. That gain is 24.7% of the cooled state's energy. In that state the Co–Co pairs at 6.02 Å that are parallel in this order have a mean cosine of −1.00, and the Co–Co pairs at 6.31 Å that are opposed in this order have a mean cosine of 0.00.", "In a classical Monte Carlo (UppASD) the cooled state orders at 6.1 K, against 9.5 K in mean field. Since that state isn't the collinear order that was calculated, neither of its temperatures is given as a value."]}, "run_times": {"this_property": ["r²SCAN+U single point, 8 runs (spin-polarised): from 57 s (14 atoms, 48 k-points) to 3.0 min (28 atoms, 24 k-points) on 4 vCPUs (Intel Xeon), summing to 17 min.", "r²SCAN+U single point, 6 runs (28 atoms, 30 k-points, spin-polarised): 44 to 61 s each on 16 vCPUs (Intel Xeon), summing to 5.2 min.", "UppASD, classical Heisenberg Monte Carlo temperature scan with the model's ground state (4 spins and 32 couplings per cell, supercells of some thousands of spins): 25 s on 16 vCPUs (Intel Xeon).", "Together these used 2.7 vCPU-hours."]}}